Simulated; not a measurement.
{"formula": "CsKNaSb", "space_group": "P-3m1", "property": "spin–orbit splittings at the band edges", "method": {"name": "r²SCAN with spin–orbit coupling", "program": "dft", "known_error": "In our tests on 11 semiconductors with no atom heavier than tellurium, r²SCAN's split-off energies were typically 5% under the measured ones (in Carrier and Wei, arXiv:cond-mat/0403409), while its gaps are usually too narrow, and its spin splittings have had only one test against measurement (Sakano et al., arXiv:1205.3005)."}, "notes": ["The bands, and so the gap, were made self-consistent with spin–orbit coupling, with no atom moved.", "The crystal has an inversion, which with time reversal keeps every level twofold, so no band's spins are split.", "The remaining notes are on the crystal's structure and ground state.", "Without spin–orbit coupling, a narrow gap in r²SCAN+rVV10 of a compound of Sb, Te, Hg or Tl can be too wide as well as too narrow.", "With spin–orbit coupling a gap in r²SCAN+rVV10 is usually too narrow, so it needn't be nearer the real one than the gap without."], "structure": {"cell": {"a": 5.665, "c": 11.687}, "sites": [["Cs", "2d", "1/3", "2/3", 0.0915], ["K", "2d", "1/3", "2/3", 0.4187], ["Na", "2c", 0, 0, 0.279], ["Sb", "2d", "1/3", "2/3", 0.7304]], "relaxed_in": "r²SCAN+rVV10", "starting_structure": "a calculated one from the Open Quantum Materials Database"}, "values": {"r²SCAN_gap_without_the_coupling_eV": 0.91, "r²SCAN_gap_with_the_coupling_eV": 0.76, "valence_top_at": "Γ", "conduction_bottom_at": "Γ", "valence_spin_splitting_meV": 0, "valence_spin_splitting_coefficient_α_eV_Å": 0, "conduction_spin_splitting_meV": 0, "conduction_spin_splitting_coefficient_α_eV_Å": 0}, "ground_state": {"method": "r²SCAN+rVV10", "program": "dft", "energy_above_hull_meV_per_atom": 11, "magnetic_order": "none"}, "notes_on_the_results": {"notes": ["Without the coupling, neither edge is a threefold level that lies clear of the other bands, so no split-off energy is given."]}, "run_times": {"this_property": ["r²SCAN single point, 2 runs (8 atoms): 6 s (36 k-points) and 12 s (196 k-points) on 4 vCPUs (AMD EPYC).", "r²SCAN single point with band energies, 2 runs (8 atoms, 72 k-points): 9 s (bands at 3 k-points) and 23 s (bands at 68 k-points) on 4 vCPUs (AMD EPYC).", "r²SCAN+SOC single point with band energies (8 atoms, 75 k-points, with a search for the band edges over many further k-points): 9 s on 16 vCPUs (AMD EPYC).", "Together these used 5.7 vCPU-minutes."]}}